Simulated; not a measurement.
{"reaction": "[Ti(OH)₄(H₂O)₂] + CH₂O₂ ⇌ [Ti(CHO₂)(OH)₃(H₂O)₂] + H₂O", "what": "Exchange of hydroxide, oxide or water for CH₂O₂, to give Ti(IV) with 1 × formate, at a net charge of 0", "ligand": {"name": "formate", "as_a_neutral_molecule": "CH₂O₂", "SMILES_without_its_movable_protons,_and_with_its_donors_numbered": "[O-:1]C=[O:2]"}, "about": "An equilibrium in water at 25 °C and infinite dilution, of the sort that decides what wet etches, cleans and polishes dissolve and keep in solution. A complex here has one central atom, and is given in its lowest form found, with whatever number of bound waters that has. Ions and ligands are crossed to fill series, so many of these species would really precipitate, polymerise or react further, or form too slowly to be seen, and none of that is considered.", "series": ["Exchange of hydroxide, oxide or water for CH₂O₂, to give M(IV) with 1 × formate, at a net charge of 0", "Exchange of hydroxide, oxide or water for L, with a charge of 0, to give Ti(IV) with 1 × L, at a net charge of 0", "Exchange of hydroxide, oxide or water for CH₂O₂, to give Ti(IV) with n × formate, at a net charge of 0", "Exchange of hydroxide, oxide or water for CH₂O₂, to give Ti(IV) with 1 × formate, at a net charge of q"], "method": {"solvent": "There are two models of the water, both inside a continuum. The fuller one gives each solute 12 explicit outer waters, beyond any that are bound to its centre. The other has no outer waters. The continuum has no hydrogen bonds, and hydrates small or highly charged ions too weakly, so without outer waters a reaction that neutralises charge is often too favourable by many powers of ten.", "structures": "The learned potential OrbMol-v2, with a cheap continuum and corrections from DFT, searched the number of bound waters, the donors, the protons' places, the shape and the conformation. The lowest forms were then relaxed in B3LYP-D4 by PySCF, in C-PCM water with SMD's radii, with def2-SVP on H to F, def2-TZVP on heavier atoms (less the main groups' f functions), and diffuse functions on N, chalcogens and halogens. They were ranked by their free energy in ωB97M-V, the main method, less 8 kJ/mol for each bound water, which is our estimate of its gain from outer waters. The lowest was given outer waters, as were any close second and any likely form with one or two more bound waters, which may last only among outer ones. The lowest of those was then taken, by that method and the potential's vibrations, or by DFT's own where those were in doubt. It's used in every method. The model with no outer waters uses the form from which that cluster was begun, which needn't be its own lowest. Except under its clusters, a species is described below as it is with no outer waters.", "outer_waters": "The learned potential searched about 250 arrangements of the outer waters on that form, and B3LYP-D4 relaxed the whole of the likeliest cluster in which the solute keeps its protons and ligands. Its vibrations are from one-sided differences of DFT's forces, less the potential's estimate of their anharmonic error. A solute X has the chemical potential of X(H₂O)₁₂, less that of (H₂O)₁₂ at a twelfth of the liquid's concentration. One minimum so stands for the liquid's many arrangements. Bound waters may come off as it relaxes, which leaves more than 12 outer ones, and those further ones are subtracted at water's own chemical potential. The solute's conformation isn't searched again among the waters, so it may keep an inner hydrogen bond that they would really open. A free ligand, or an ion with only water's ligands, usually has the mean of two or three independent searches. Any CCSD(T) value with outer waters is ωB97M-V's, plus what CCSD(T) changes in the reaction without them, in which each proton is for this counted as H₃O⁺ less H₂O. There is none if a species has another form among the waters.", "free_energies": "All methods share the terms for nuclear motion: a rigid rotor with B3LYP-D4's unscaled harmonic vibrations, from differences of its forces, with Grimme's free-rotor entropy for modes under about 100 cm⁻¹. Small imaginary wavenumbers, which waters' nearly free turns often give, count as real. The terms include the spin's multiplicity and the symmetry number, which for a complex and its clusters is that of its donors on the nearest ideal polyhedron, halved if it's chiral and its ligand isn't. A linear complex has the whole molecule's, if that is larger. Other forms, conformers and orbital degeneracy aren't counted. Solutes are at 1 mol/L, and water is the pure liquid.", "stand_ins": "So it searched again, with a closed-shell element standing in for the centre, for the outer waters of [Ti(OH)₄(H₂O)₂], and for the outer waters of [Ti(CHO₂)(OH)₃(H₂O)₂]. DFT relaxed both results with the real element, and the second was taken if it was clearly lower or a new form.", "further_searches": "DFT also relaxed a form of [Ti(CHO₂)(OH)₃(H₂O)₂] that was taken from a like ion or from a second search, and compared it with outer waters.", "energies": "Final energies are single points by PySCF, in the def2-TZVPD basis with density fitting, in SMD's continuum of water at 25 °C, with SMD18's radii for Br and I and at least 2 Å for each metal. Elements past Kr have def2's scalar-relativistic core potentials, and there is no other relativity, no spin–orbit coupling and no counterpoise correction. The second continuum is C-PCM, with 1.2 times the van der Waals radii (1.32 Å for H, and at least 2.4 Å for metals) and no surface tensions. The values in a vacuum are on the same structures. There most ions with two or more negative charges don't bind their last electrons, which only the basis holds in.", "water": "With outer waters, a water molecule's chemical potential is the step from (H₂O)₁₂ to (H₂O)₁₃, by the means of about 16 searches of each. Without them, it's that of one molecule in the continuum, at 55.34 mol/L.", "properties": "Charges, spins and Wiberg's bond orders are of ωB97M-V's orbitals in SMD, in intrinsic atomic orbitals that are built on the free atoms' Hartree–Fock orbitals. The frontier levels are that calculation's too, where the lowest empty one is often a diffuse state, and the dipole is about the centre of mass.", "tests": "Of 464 species that were searched again with twice the starts, 13 came out over 14 kJ/mol lower with outer waters, which is 2.5 powers of ten in a constant, and 13 as much higher. The largest fall was 25 kJ/mol. Of 925 searches of outer waters on ions that had several, 1 ended over 25 kJ/mol above their middle one, or the lower of two. Such a stray is left out, but wouldn't be noticed in a complex with a ligand, which nearly always has only one. In 189 reactions with no outer waters, ωB97M-V/def2-QZVPPD was 2.9 kJ/mol from the main method on average (4.2% of their free energies' mean size). In 189 reactions with no outer waters, ωB97M-V by Psi4 was 0.9 kJ/mol from the main method on average (1.3% of their free energies' mean size).", "runs": "The runs below include those on rival forms, whose warnings needn't apply to the forms that are used."}, "results": [{"model": "with 12 outer waters", "equation": "[Ti(OH)₄(H₂O)₂] + CH₂O₂ ⇌ [Ti(CHO₂)(OH)₃(H₂O)₂] + H₂O", "known_error": "We found too few measured constants of this sort to check it. As a rough guide, this is the check of our binding constants. Against 553 binding constants that were measured, or follow from measured constants, ωB97M-V's values with 12 outer waters were 2.5 powers of ten off on average (50% of their mean size), with a mean error of +1.8.", "scatter": "Independent searches of one solute's outer waters scatter by about 6 kJ/mol, which here is a standard deviation of about 1.4 in the value.", "log₁₀ K of exchange": {"ωB97M-V": 7.2, "PBE0-D3(BJ)": 6.9, "r²SCAN-D4": 7.0}, "agreement": "The 3 methods agree in sign, and span 0.3, or 4% of ωB97M-V's value. They share the structures and the model of the water, whose errors aren't in that spread."}, {"model": "with no outer waters", "equation": "[Ti(OH)₄(H₂O)₂] + CH₂O₂ ⇌ [Ti(CHO₂)(OH)₃(H₂O)₂] + H₂O", "known_error": "We found too few measured constants of this sort to check it. As a rough guide, this is the check of our binding constants. Against 553 binding constants that were measured, or follow from measured constants, ωB97M-V's values with no outer waters were 9.3 powers of ten off on average (185% of their mean size), with a mean error of +9.3.", "log₁₀ K of exchange": {"ωB97M-V": 5.1, "PBE0-D3(BJ)": 5.7, "r²SCAN-D4": 5.7, "LC-ωPBE-D3(BJ)": 5.5}, "agreement": "The 4 methods agree in sign, and span 0.6, or 12% of ωB97M-V's value. They share the structures and the model of the water, whose errors aren't in that spread.", "in_another_continuum": {"ωB97M-V in C-PCM": 4.8}}], "free_energy's_parts_kJ_per_mol": {"ωB97M-V energy in a vacuum": -71.4, "ωB97M-V SMD solvation": 21.9, "B3LYP-D4 nuclear motion, with spin and symmetry": 20.6, "total with no outer waters": -28.8, "ωB97M-V change to the model with outer waters": -12.0, "total with 12 outer waters": -40.8}, "second_search": {"about": "The species were searched again, with twice the starts and other random numbers, and their outer waters once more. The record's other values are the first search's. But the record's own form of [Ti(CHO₂)(OH)₃(H₂O)₂] was taken from this second search, since the first had missed it, so their agreement is no test.", "equation": "[Ti(OH)₄(H₂O)] + CH₂O₂ ⇌ [Ti(CHO₂)(OH)₃(H₂O)₂]", "ωB97M-V's log₁₀ K of exchange": {"with 12 outer waters": 7.8, "with no outer waters": 2.5}, "ωB97M-V_free_energy_above_the_first_search's_form_with_no_outer_waters_kJ_per_mol": {"[Ti(OH)₄(H₂O)₂]": -15.9, "CH₂O₂": 0.0, "[Ti(CHO₂)(OH)₃(H₂O)₂]": -1.4}}, "species": [{"species": "[Ti(OH)₄(H₂O)₂]", "spin": "singlet", "coordination_number": 6, "shape": "distorted octahedral", "opposite_each_other": ["H₂O and OH", "H₂O and OH", "OH and OH"], "bonds_to_the_centre": [{"donor": "OH", "B3LYP-D4_lengths_Å": [1.843, 1.851, 1.873, 1.9], "ωB97M-V_bond_orders": [0.96, 0.92, 0.86, 0.77]}, {"donor": "H₂O", "B3LYP-D4_lengths_Å": [2.32, 2.424], "ωB97M-V_bond_orders": [0.22, 0.17]}], "ωB97M-V_charges_e": {"Ti": 1.49, "OH, on average": -0.43, "H₂O, on average": 0.12}, "most_positive_proton": {"on": "O", "ωB97M-V_charge_e": 0.427, "B3LYP-D4_bond_length_Å": 0.97}, "ωB97M-V_levels_eV": {"highest filled": -10.737, "lowest empty": 0.595}, "ωB97M-V_dipole_D": 10.85, "ωB97M-V_SMD_solvation_energy_kJ_per_mol": -156.3, "B3LYP-D4_zero_point_energy_kJ_per_mol": 260.5, "symmetry_number": 2, "searched": {"relaxations by the learned potential": 264, "constitutions ranked by DFT": 17, "forms that DFT began to relax": 7}, "other_forms": [{"form": "[Ti(OH)₄]", "spin": "singlet", "shape": "tetrahedral", "donors": {"OH": 4}, "free_energy_above_it_with_no_outer_waters_kJ_per_mol": {"ωB97M-V": -23.2, "PBE0-D3(BJ)": -31.7, "r²SCAN-D4": -17.3, "LC-ωPBE-D3(BJ)": -33.4}}, {"form": "[Ti(OH)₄(H₂O)]", "spin": "singlet", "shape": "trigonal bipyramidal", "donors": {"OH": 4, "H₂O": 1}, "free_energy_above_it_with_no_outer_waters_kJ_per_mol": {"ωB97M-V": -15.1, "PBE0-D3(BJ)": -18.9, "r²SCAN-D4": -11.7, "LC-ωPBE-D3(BJ)": -19.8}}], "forms_compared_with_outer_waters": {"about": "Each is from its own search, and as DFT left it. Their free energies are by ωB97M-V and the learned potential's vibrations, and are unsure by about 10 kJ/mol. ", "forms": [{"form": "[Ti(OH)₄(H₂O)₂]", "spin": "singlet", "shape": "octahedral", "donors": {"OH": 4, "H₂O": 2}, "free_energy_kJ_per_mol": 0}, {"form": "[Ti(OH)₄(H₂O)]", "spin": "singlet", "shape": "trigonal bipyramidal", "donors": {"OH": 4, "H₂O": 1}, "free_energy_kJ_per_mol": 0}, {"form": "[Ti(OH)₄]", "spin": "singlet", "shape": "tetrahedral", "donors": {"OH": 4}, "free_energy_kJ_per_mol": 4}]}, "its_clusters_with_outer_waters": [{"hydrogen_bonds_given_to_the_outer_waters": 8, "hydrogen_bonds_taken_from_them": 6, "ωB97M-V_charge_on_them_e": 0.03, "B3LYP-D4_bonds_to_the_centre_Å": {"OH": [1.845, 1.846, 1.859, 1.969], "H₂O": [2.232, 2.536]}, "ωB97M-V_chemical_potential_less_that_with_no_outer_waters_kJ_per_mol": 7.1}, {"hydrogen_bonds_given_to_the_outer_waters": 6, "hydrogen_bonds_taken_from_them": 6, "ωB97M-V_charge_on_them_e": 0.01, "B3LYP-D4_bonds_to_the_centre_Å": {"OH": [1.823, 1.834, 1.872, 1.958], "H₂O": [2.372, 2.415]}, "ωB97M-V_chemical_potential_less_that_with_no_outer_waters_kJ_per_mol": -1.8}]}, {"species": "CH₂O₂", "spin": "singlet", "the_ligands'_movable_protons_are_on": {"carboxyl O": 1}, "most_positive_proton": {"on": "O", "ωB97M-V_charge_e": 0.425, "B3LYP-D4_bond_length_Å": 0.979}, "ωB97M-V_most_negative_donor's_charge_e": -0.6, "ωB97M-V_levels_eV": {"highest filled": -11.05, "lowest empty": 1.097}, "ωB97M-V_dipole_D": 2.46, "ωB97M-V_SMD_solvation_energy_kJ_per_mol": -24.7, "B3LYP-D4_zero_point_energy_kJ_per_mol": 87.2, "symmetry_number": 1, "searched": {"relaxations by the learned potential": 132, "constitutions ranked by DFT": 1, "forms that DFT began to relax": 2}, "its_clusters_with_outer_waters": [{"hydrogen_bonds_given_to_the_outer_waters": 1, "hydrogen_bonds_taken_from_them": 2, "ωB97M-V_charge_on_them_e": 0.05, "ωB97M-V_chemical_potential_less_that_with_no_outer_waters_kJ_per_mol": 12.0}, {"hydrogen_bonds_given_to_the_outer_waters": 1, "hydrogen_bonds_taken_from_them": 4, "ωB97M-V_charge_on_them_e": -0.02, "ωB97M-V_chemical_potential_less_that_with_no_outer_waters_kJ_per_mol": 14.7}, {"hydrogen_bonds_given_to_the_outer_waters": 1, "hydrogen_bonds_taken_from_them": 2, "ωB97M-V_charge_on_them_e": 0.06, "ωB97M-V_chemical_potential_less_that_with_no_outer_waters_kJ_per_mol": 12.6}]}, {"species": "[Ti(CHO₂)(OH)₃(H₂O)₂]", "spin": "singlet", "coordination_number": 6, "shape": "distorted octahedral", "opposite_each_other": ["H₂O and OH", "H₂O and OH", "OH and carboxyl O of CHO₂"], "bonds_to_the_centre": [{"donor": "carboxyl O of CHO₂", "B3LYP-D4_lengths_Å": [2.057], "ωB97M-V_bond_orders": [0.44]}, {"donor": "OH", "B3LYP-D4_lengths_Å": [1.822, 1.839, 1.84], "ωB97M-V_bond_orders": [1.02, 0.96, 0.95]}, {"donor": "H₂O", "B3LYP-D4_lengths_Å": [2.198, 2.279], "ωB97M-V_bond_orders": [0.29, 0.23]}], "ωB97M-V_charges_e": {"Ti": 1.48, "CHO₂": -0.6, "H₂O, on average": 0.11, "OH, on average": -0.37}, "most_positive_proton": {"on": "O", "ωB97M-V_charge_e": 0.432, "B3LYP-D4_bond_length_Å": 0.971}, "ωB97M-V_levels_eV": {"highest filled": -10.641, "lowest empty": 0.481}, "ωB97M-V_dipole_D": 7.08, "ωB97M-V_SMD_solvation_energy_kJ_per_mol": -128.3, "B3LYP-D4_zero_point_energy_kJ_per_mol": 291.6, "symmetry_number": 1, "searched": {"relaxations by the learned potential": 176, "constitutions ranked by DFT": 28, "forms that DFT began to relax": 9}, "other_forms": [{"form": "[TiO(CHO₂)(OH)(H₂O)₃]", "spin": "singlet", "shape": "octahedral", "donors": {"carboxyl O of CHO₂": 1, "H₂O": 3, "O": 1, "OH": 1}, "free_energy_above_it_with_no_outer_waters_kJ_per_mol": {"ωB97M-V": 10.4, "PBE0-D3(BJ)": 13.7, "r²SCAN-D4": 17.9, "LC-ωPBE-D3(BJ)": 6.7}}, {"form": "[TiO(CHO₂)(OH)(H₂O)₂]", "spin": "singlet", "shape": "square pyramidal", "donors": {"carboxyl O of CHO₂": 1, "H₂O": 2, "O": 1, "OH": 1}, "free_energy_above_it_with_no_outer_waters_kJ_per_mol": {"ωB97M-V": 10.7, "PBE0-D3(BJ)": 9.0, "r²SCAN-D4": 19.6, "LC-ωPBE-D3(BJ)": 2.4}}, {"form": "[Ti(CH₂O₂)(OH)₄]", "spin": "singlet", "shape": "trigonal bipyramidal", "donors": {"carboxyl O of CH₂O₂": 1, "OH": 4}, "the_ligands'_movable_protons_are_on": {"carboxyl O": 1}, "free_energy_above_it_with_no_outer_waters_kJ_per_mol": {"ωB97M-V": 14.1, "PBE0-D3(BJ)": 9.8, "r²SCAN-D4": 16.3, "LC-ωPBE-D3(BJ)": 9.3}}], "B3LYP-D4_harmonic_wavenumbers_cm⁻¹": "40 77 104 129 131 152 171 184 194 205 219 226 247 254 267 277 291 317 337 407 467 479 545 563 592 638 645 672 696 751 959 1068 1363 1399 1572 1584 1615 3028 3143 3747 3785 3791 3798 3806 3822", "B3LYP-D4_atoms_Å": "Ti 0.000 0.000 0.000; O 1.122 1.630 -0.560; C 1.061 2.621 -1.365; O 0.103 2.889 -2.112; H 1.956 3.279 -1.373; O -1.502 1.008 -1.248; O 0.594 -0.670 -2.095; O -0.532 0.900 1.512; O 1.500 -0.903 0.565; O -1.193 -1.376 0.034; H -1.060 1.764 -1.731; H -1.946 0.459 -1.912; H 0.454 -0.008 -2.792; H 1.536 -0.901 -2.149; H 0.015 1.614 1.877; H 2.324 -0.440 0.787; H -1.907 -1.598 -0.582", "forms_compared_with_outer_waters": {"about": "Each is from its own search, and as DFT left it. Their free energies are by ωB97M-V and B3LYP-D4's vibrations, since the learned potential's were in doubt here.", "forms": [{"form": "[Ti(CHO₂)(OH)₃(H₂O)₂]", "spin": "singlet", "shape": "octahedral", "donors": {"carboxyl O of CHO₂": 1, "H₂O": 2, "OH": 3}, "free_energy_kJ_per_mol": 0}, {"form": "[TiO(CHO₂)(OH)(H₂O)₃]", "spin": "singlet", "shape": "octahedral", "donors": {"carboxyl O of CHO₂": 1, "H₂O": 3, "O": 1, "OH": 1}, "free_energy_kJ_per_mol": 1}]}, "its_clusters_with_outer_waters": [{"hydrogen_bonds_given_to_the_outer_waters": 6, "hydrogen_bonds_taken_from_them": 6, "ωB97M-V_charge_on_them_e": 0.21, "B3LYP-D4_bonds_to_the_centre_Å": {"carboxyl O of CHO₂": [2.109], "OH": [1.815, 1.837, 1.846], "H₂O": [2.222, 2.238]}, "ωB97M-V_chemical_potential_less_that_with_no_outer_waters_kJ_per_mol": -5.3}], "the_first_cluster's_B3LYP-D4_atoms_Å": "Ti 0.000 0.000 0.000; O 0.624 2.014 -0.029; C 0.099 3.163 -0.137; O -1.094 3.396 -0.449; H 0.773 4.023 0.060; O -1.818 0.909 -0.898; O 0.667 0.133 -2.132; O -0.782 0.225 1.623; O 1.710 -0.499 0.446; O -0.680 -1.652 -0.465; H -1.713 1.895 -0.784; H -1.887 0.749 -1.876; H 1.036 0.996 -2.454; H 1.383 -0.542 -2.256; H -1.481 0.897 1.826; H 2.492 0.111 0.344; H -0.502 -2.099 -1.331; O -1.725 0.377 -3.541; H -2.272 -0.443 -3.565; H -0.821 0.080 -3.305; O -4.205 0.421 0.315; H -3.391 0.614 -0.214; H -4.938 0.798 -0.195; O 1.485 2.501 -3.156; H 0.569 2.854 -3.306; H 1.873 2.403 -4.039; O -1.137 3.212 -3.399; H -1.295 3.409 -2.457; H -1.500 2.313 -3.525; O -3.074 -2.007 -3.252; H -3.325 -2.082 -2.292; H -3.794 -2.409 -3.760; O 3.909 1.023 0.018; H 4.368 0.501 -0.674; H 3.692 1.878 -0.425; O -0.496 -2.957 -2.874; H -1.398 -2.690 -3.164; H 0.109 -2.513 -3.487; O -2.725 2.147 2.012; H -3.416 1.644 1.528; H -2.382 2.773 1.352; O -3.387 -2.180 -0.558; H -2.425 -1.998 -0.420; H -3.831 -1.380 -0.208; O 3.305 3.398 -1.279; H 4.070 3.737 -1.767; H 2.648 3.152 -1.971; O 2.572 -1.802 -1.918; H 2.351 -1.608 -0.981; H 3.470 -1.422 -2.029; O 5.077 -0.551 -2.036; H 5.868 -1.064 -1.810; H 5.313 -0.068 -2.845"}], "run_times": ["a search by a learned potential (OrbMol-v2, with a cheap continuum), with single points by B3LYP-D4 in C-PCM water in PySCF, 3 runs (3 to 18 atoms): 18 to 147 s each on 8 vCPUs (AMD EPYC).", "relaxation of the likeliest forms by B3LYP-D4 in C-PCM water, in PySCF, 6 runs (15 to 17 atoms): 50 to 666 s each on 8 vCPUs (AMD EPYC, Intel Xeon).", "a search by a learned potential (OrbMol-v2, with a cheap continuum), with single points and forces by B3LYP-D4 in C-PCM water in PySCF, 2 runs (18 to 20 atoms): 146 to 589 s each on 8 vCPUs (AMD EPYC, Intel Xeon).", "relaxation of the likeliest forms by B3LYP-D4 in C-PCM water, in PySCF, 3 runs (3 to 5 atoms): 17 to 30 s each on 4 vCPUs (AMD EPYC).", "vibrations by B3LYP-D4 in C-PCM water, in PySCF, 7 runs (3 to 12 atoms): 5 to 366 s each on 4 vCPUs (AMD EPYC, Intel Xeon).", "def2-TZVPD single points in PySCF, in four functionals in SMD water, and in ωB97M-V also in C-PCM and a vacuum, 26 runs (3 to 17 atoms): 11 to 541 s each on 4 vCPUs (AMD EPYC, Intel Xeon).", "vibrations by B3LYP-D4 in C-PCM water, in PySCF, 9 runs (14 to 17 atoms): 145 to 349 s each on 16 vCPUs (AMD EPYC, Intel Xeon).", "a search for forms with more bound waters by a learned potential (OrbMol-v2, with a cheap continuum), with single points by B3LYP-D4 in C-PCM water in PySCF, 4 runs (18 to 20 atoms): 66 to 77 s each on 8 vCPUs (AMD EPYC, Intel Xeon).", "a search of outer waters by a learned potential (OrbMol-v2, with a cheap continuum), 19 runs (41 to 53 atoms): 400 to 1,637 s each on 32 vCPUs (AMD EPYC, Intel Xeon).", "relaxation with outer waters by B3LYP-D4 in C-PCM water, in PySCF, 34 runs (41 to 53 atoms): 276 to 1,967 s each on 16 vCPUs (AMD EPYC, Intel Xeon).", "a search of outer waters by a learned potential (OrbMol-v2, with a cheap continuum), with a closed-shell stand-in for the centre, 15 runs (45 to 53 atoms): 612 to 1,769 s each on 32 vCPUs (AMD EPYC, Intel Xeon).", "def2-TZVPD single points in PySCF, in three functionals in SMD water, 15 runs (45 to 53 atoms): 751 to 1,416 s each on 16 vCPUs (AMD EPYC, Intel Xeon).", "vibrations with outer waters by B3LYP-D4 in C-PCM water, in PySCF, 16 runs (41 to 53 atoms): 735 to 2,601 s each on 32 vCPUs (AMD EPYC, Intel Xeon).", "def2-TZVPD single points in PySCF, in three functionals in SMD water, 4 runs (41 atoms): 753 to 954 s each on 8 vCPUs (AMD EPYC).", "relaxation of the likeliest forms by B3LYP-D4 in C-PCM water, in PySCF (17 atoms): 56 s on 16 vCPUs (Intel Xeon).", "a search by a learned potential (OrbMol-v2, with a cheap continuum), with single points by B3LYP-D4 in C-PCM water in PySCF (15 atoms): 229 s on 16 vCPUs (AMD EPYC).", "a search by a learned potential (OrbMol-v2, with a cheap continuum), with single points and forces by B3LYP-D4 in C-PCM water in PySCF, 3 runs (5 to 20 atoms): 57 to 564 s each on 16 vCPUs (AMD EPYC)."]}